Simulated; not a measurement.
{"formula": "Si", "space_group": "Fd-3m", "property": "point defect", "of": {"defect": "interstitial Fe"}, "method": {"name": "HSE06 supercell at one k-point, with the atoms relaxed from where r²SCAN left them after a search in PBEsol, and corrected for its size", "program": "VASP 6.6.1, with our DFT code for the band gap and the permittivities, our DFT code for the step to the valence-band top, and pydefect 0.10.1 for the correction", "known_error": "Twelve levels of V to Ni in five semiconductors, none an oxide or halide, lay 0.2 eV too near the valence band on average and up to 0.75; those tests had no relaxation in the hybrid. This method failed a later check on impurities of many sorts, though it would have passed without the cases in Ge. It missed 11 of 52 measured levels, and we allowed at most a fifth. With each missed one put at a band edge, it was off by 17% of the gap on average, and a guess of mid-gap by 24%. That leaves out 54 more, which it hadn't settled or hadn't been run for. Of the 33 in hosts other than Ge it missed 2, and was off by 9%, against that guess's 24%. Any check of this hybrid's levels against measurement, here or in the notes, used r²SCAN's step from the supercell's highest filled level to the valence-band top. None was repeated with the hybrid's own step, which is used here. That step is calculated in our DFT code, and is taken to be the same in VASP."}, "notes": ["Where Fe has a partly filled d or f shell, its levels are less sure, since its starting structures and spins are r²SCAN's, and a hybrid too can misplace such a shell.", "Only the nearest neighbours are listed, so longer bonds may be left out."], "caution": "Some of these results are doubtful; see the notes after them.", "structure": {"origin_choice": 2, "cell": {"a": 5.444}, "sites": [["Si", "8a", 0.125, 0.125, 0.125]], "relaxed_in": "r²SCAN", "starting_structure": "a measured one from the Crystallography Open Database"}, "values": {"host_band_gap_eV": 1.15, "stable_charges": [1, 0], "transition_levels": [{"charges": "+1/0", "above_valence_band_eV": 0.76, "below_conduction_band_eV": 0.39}], "capture_of_a_carrier": {"charge_before": 0, "captures": "hole", "zero_phonon_line_eV": 0.76, "relaxation_energy_eV": 0.1, "mean_phonon_energy_meV": 40, "huang_rhys_factor": null, "classical_barrier_to_nonradiative_capture_eV": null, "emission_peak_if_radiative_eV": 0.66, "emission_width_at_300_K_eV": 0.19}}, "measured": ["Measured on Si (Fd-3m): defect level above the valence band 0.4 eV (single crystal, for Fe, interstitial, donor).", "Measured on Si (Fd-3m): defect level above the valence band 0.385 eV (for Fe, donor, 0/+, interstitial).", "Measured on Si (Fd-3m): defect level above the valence band 0.385 eV (for Fe, donor (0/+), interstitial).", "Measured on Si (Fd-3m): defect level below the conduction band 0.8 eV (for Fe, donor (+/0), interstitial)."], "ground_state": {"method": "r²SCAN", "program": "our DFT code", "energy_above_hull_meV_per_atom": 0, "magnetic_order": "none"}, "notes_on_the_results": {"notes": ["Charges from +4 to −2 were calculated, in a supercell of 54 atoms whose images lie 11.5 Å apart. There, at one mean-value k-point, away from Γ, VASP relaxed 26 defect structures with PBEsol, and then, with r²SCAN, the best at each charge that the defect held. A relaxation stops, often at its first step in the second functional, once it is predicted to gain under 4 meV more in the first or 8 meV in the second, and that gain is counted. One that runs out of steps may have up to 50 meV left. The size correction (after Kumagai and Oba) uses a static permittivity of 11.7.", "VASP then relaxed the perfect cell and seven of the defect's structures in HSE06, on the same lattice. The perfect cell's atoms hardly moved. The valence-band top is the perfect cell's highest level, moved by HSE06's own step from its k-point to the true top, and the gap of 1.1 eV is HSE06's by our DFT code. The step from the perfect cell's highest filled level to the valence-band top is 0.23 eV, by two HSE06 runs in our DFT code on r²SCAN's structures: the perfect supercell at its one k-point, and the crystal's own cell on a k-mesh. Having only one k-point shifts that level, usually downwards through the exact exchange, and counting the step from it cancels that error.", "With r²SCAN, VASP also ran the states that are stable or nearly so in a larger supercell, of 128 atoms whose images lie 15.4 Å apart, but at a charge of +2, a carrier that was held in the first cell didn't stay localised there. So they all keep the first cell's energies, of which that state's is less sure than usual.", "As the Fermi level rises through the gap, the defect's charge goes from +1 to 0. (+1/0) lies 0.76 eV above the valence-band top and 0.39 eV below the conduction-band bottom. No negative state was found to be stable in the gap.", "Counting from the valence-band top, the study from r²SCAN's energies, in the same gap, has (+1/0) at 0.47 eV.", "At a charge of +1, with three unpaired electrons and 94% of the atoms' spin on one Fe, it has 10 Si at 2.41 to 2.81 Å. At a charge of 0, with two unpaired electrons and 93% of the atoms' spin on one Fe, it has 10 Si at 2.36 to 2.77 Å.", "In HSE06 some of the charge is in a band at a charge of +4, +3 and −1, so those are left out.", "The defect's own relaxation in HSE06 gained 0.03 eV at +2, 0.02 eV at +1, 0.01 eV at 0 and 0.02 eV at −2.", "At a charge of 0 the defect can capture a hole from the valence-band top, which frees 0.76 eV. The atoms then move, by 1.1 amu^½ Å in mass-weighted distance, and give 0.10 eV to phonons, so the emission peaks at 0.66 eV. By the forces that set off that motion, the phonons' mean energy is 40 meV. That makes the band 0.15 eV wide at half its height in the cold, and 0.19 eV at 300 K. The classical barrier to capture and the Huang–Rhys factor are too sensitive to the small forces that were left on the initial structure to be given. Any error in HSE06's gap passes into these energies. Stiff modes rule the phonons' mean energy, so a Huang–Rhys factor made from it would be a lower bound. This isn't the light of a transition within Fe's own d or f shells, which wasn't calculated. In our one test, HSE06 put the emission of C in GaN 0.6 eV too low.", "The remaining notes are on the crystal's structure and ground state.", "At its size, the gap in r²SCAN is typically 20 to 40% too narrow, by our tests, and can be under half the real one."]}, "run_times": {"this_property": ["Our DFT code, r²SCAN single point (2 atoms, 6×6×6 k-mesh): 5 s on 4 vCPUs (Intel Xeon).", "Our DFT code, HSE06 single point with band energies (2 atoms, 7×7×7 k-mesh, bands at 3 k-points): 4 s on 16 vCPUs (Intel Xeon).", "Our DFT code, r²SCAN single point with band energies (2 atoms, 432 k-points, bands at 4 k-points): 5 s on 4 vCPUs (Intel Xeon).", "Our DFT code, r²SCAN DFPT Γ-point phonons, permittivity and Born charges with their ground state (2 atoms, 7×7×7 k-mesh, 12×12×12 k-mesh for the density and further k-points of its own for the field's response): 14 s on 4 vCPUs (Intel Xeon).", "pydefect, finite-size charge corrections, 38 runs: 2 to 3 s each on 4 vCPUs, summing to 80 s.", "Our DFT code, HSE06 single point of the perfect supercell for the step to the valence-band top (54 atoms, 1 k-point): 28 s on 16 vCPUs (Intel Xeon).", "Our DFT code, HSE06 single point with band edges for the step to the valence-band top (2 atoms, 576 k-points): 12 s on 16 vCPUs (Intel Xeon).", "Its runs, timed or not, include those on the perfect crystal, and the semilocal search for the defect's structures."]}}